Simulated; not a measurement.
{"formula": "Ba2MgC6O6N6", "space_group": "R-3", "property": "orbital make-up of the electronic states", "method": {"name": "r²SCAN, with Löwdin's projections of the states", "program": "our DFT code", "known_error": "In our tests on 61 crystals, our DFT code and VASP agreed within 0.05 eV on a centre and 1 point on a share nine times in ten, but another choice of orbitals often changes a share by 10 to 60% of itself, and typically moves a centre by 0.1 eV, or by 0.3 for an early metal's d and 0.7 for a metal's p."}, "notes": ["Our DFT code projects the states on free atoms' orbitals, made orthogonal by Löwdin's method, and our own script averages over energy, so counts and shares are approximate.", "A shell's centre is the mean energy of the middle 80% of its filled states, over all its element's atoms, and its marks are the means around their 10% and 90% points. Its count includes its share of the bonds, so a formally empty shell has one too.", "What a shell has below the lowest energy that is counted, as in the 2s bands of N, O and F, is left out, so its count can be short.", "Energies are from the valence-band top, and states are counted down to −12 eV, or −17 for Ba 5p. A shell may have gaps between its marks, so its centre is a mean and needn't be a level. Weight in a distant band can pull a mark far out, and the centre too.", "The shares of the highest filled and the lowest empty state are means over any states that are degenerate with them. Those within 0.3 eV can differ, since a flatter band nearby can outweigh that state.", "The rest of the states lies in shells that aren't named, such as most elements' outer s, or in no orbital, as between the atoms. Most metals' empty p shells aren't projected on, so their neighbours' counts and shares take in part of that weight.", "The empty d shell of Ba is projected on for the shares, and not for the counts.", "The d shell of Ba is wide enough to take in part of the neighbours' states, so its weight in the filled states can be too high.", "These states are calculated without spin–orbit coupling, which would split Ba 5p.", "The remaining notes are on the crystal's structure and ground state.", "The gap in r²SCAN is typically 20 to 30% too narrow, by our tests."], "structure": {"cell": {"a": 6.986, "c": 16.979}, "sites": [["Ba", "6c", 0, 0, 0.2159], ["Mg", "3a", 0, 0, 0], ["C", "18f", 0.0583, 0.2121, 0.5897], ["O", "18f", 0.0265, 0.7771, 0.0778], ["N", "18f", 0.0595, 0.219, 0.4101]], "relaxed_in": "r²SCAN", "starting_structure": "a measured one from the Crystallography Open Database"}, "values": {"filled_shells": {"Ba 5p": {"electrons_per_atom": 6.0, "centre_eV": -10.4, "lower_mark_eV": -10.8, "upper_mark_eV": -8.9}, "C 2p": {"electrons_per_atom": 1.8, "centre_eV": -6.05, "lower_mark_eV": -9.7, "upper_mark_eV": -3.0}, "O 2p": {"electrons_per_atom": 4.9, "centre_eV": -2.86, "lower_mark_eV": -6.8, "upper_mark_eV": -0.6}, "N 2p": {"electrons_per_atom": 3.9, "centre_eV": -3.13, "lower_mark_eV": -9.7, "upper_mark_eV": -0.3}}, "shares_within_0.3_eV_of_the_valence_band_top_percent": {"N 2p": 63, "O 2p": 27, "C 2p": 4, "Ba 5d": 1, "the rest": 4}, "shares_within_0.3_eV_of_the_conduction_band_bottom_percent": {"C 2p": 53, "N 2p": 16, "O 2p": 15, "Ba 5d": 8, "the rest": 7}, "shares_of_the_highest_filled_state_percent": {"N 2p": 66, "O 2p": 25, "C 2p": 5, "Ba 5d": 2, "the rest": 3}, "shares_of_the_lowest_empty_state_percent": {"C 2p": 50, "N 2p": 15, "Ba 5d": 13, "O 2p": 12, "the rest": 10}}, "ground_state": {"method": "r²SCAN", "program": "our DFT code", "energy_above_hull_meV_per_atom": 2, "magnetic_order": "none"}, "notes_on_the_results": {"notes": ["The highest energy at which Ba 5p holds most of the states is −10.35 eV, and the next band begins 0.15 eV above that."]}, "run_times": {"this_property": ["Our DFT code, r²SCAN single point with density of states, 2 runs (21 atoms, 5×5×5 k-mesh, 10×10×10 k-mesh for the density of states): 32 to 44 s each on 16 vCPUs.", "Of these, the runs added for the analysis of the shells used 12 vCPU-minutes.", "Of these, the runs added for the analysis of the band edges used 8.5 vCPU-minutes."]}}